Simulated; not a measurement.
{"material": "amorphous Ta₀.₉Al₀.₁O₂.₀₆N₀.₂₃ on GaN", "family": "amorphous insulators on GaN and silicon carbide", "design": {"channel": "GaN", "host": "Ta", "guest": "Al", "share": 0.1, "nitrogen": 0.1}, "what": "one periodic stack of amorphous Ta₀.₉Al₀.₁O₂.₀₆N₀.₂₃ and GaN(0001), with two interfaces", "formula": "Al3Ga120Ta29H18N128O74", "method": "Quenched from the melt with the learned potential PET-MAD, and partly relaxed in r²SCAN with the channel's inner planes held. The barriers use this stack's line-up, HSE06 edges for the channel, and dielectric-dependent PBE0 edges for the vibrating glass. The channel is two mirrored halves, whose backs are capped with hydrogen and face each other across a gap.", "check_against_measurements": {"summary": "Barriers for holes were compared with 18 photoemission values from three groups, mostly of simple oxides on GaN. A change of insulator within one group's values was 0.63 eV off, against 1.03 eV for predicting no change, but among the metal oxides alone it was hardly better than predicting no change. Barriers for electrons failed the same check (1.6 eV off, no better than no change), and oxynitrides, the interface's own dipole and the other properties are unchecked.", "properties": {"barrier for holes": {"bar": "missed, with an error in a change of 0.63 eV, where 0.5 was allowed and predicting no change gives 1.03", "least_change_taken_as_resolved": "0.65 eV"}}, "failed": {"barrier for electrons": "an error in a change of 1.63 eV, against a bar of 0.50 and 1.60 for predicting no change"}}, "known_limit": "Against 12 measured cases on GaN and SiC, ten of this method's conduction edges were within about 0.8 eV, as often high as low. MgO's was about 3 eV too low, and that of an oxide of Al and Ti 1.5 eV too high. So a change in the barrier for electrons between insulators was no better than predicting none.", "caveats": ["By our own rule, a cell is partly crystallised if its cations' strongest Bragg peak is over half a perfect crystal's. Glassy ones have 0.15 to 0.4 of it, and some lie between.", "The hybrid's gaps of these glasses can miss those of real films by about 2 eV either way. Silica's is 9.9 eV against a measured 8.9 (Afanas'ev and Stesmans, 2000), and MgO's barriers on GaN are 2.3 eV for holes and 0.1 for electrons, against a measured 1.2 and 2.8 (Supardan and colleagues, 2019)."], "against_photoemission": "This very pair wasn't compared. In the check's Ta₂O₅ on GaN, the insulator's conduction edge over the channel's valence edge is 0.78 eV above one group's measured value, and the barrier for holes is 0.44 eV above one group's measured value. Nitrogen moves the valence edge, and this design may miss by another amount.", "quench_ps": 13.8, "partly_crystallised": false, "strongest_bragg_peak_of_the_cations": 0.369, "barriers_ev": {"electrons": 1.101, "holes": 0.709}, "r2scan_gap_at_one_k_point_ev": 1.871, "largest_force_left_ev_angstrom": 0.143, "structure_from_learned_potential": {"lattice_angstrom": [[9.567, 5.524, 0.0], [-9.567, 5.524, 0.0], [0.0, 0.0, 46.305]], "sites_fractional": [["Ga", 0.0034, 0.5021, 0.607], ["Ga", 0.1665, 0.8374, 0.6049], ["Ga", 0.9946, 0.9982, 0.6046], ["Ga", 0.167, 0.3329, 0.6053], ["Ga", 0.3337, 0.6628, 0.6011], ["Ga", 0.3332, 0.166, 0.607], ["Ga", 0.4979, 0.4968, 0.6068], ["Ga", 0.6606, 0.8306, 0.6047], ["Ga", 0.4938, 0.9967, 0.6045], ["Ga", 0.6718, 0.3349, 0.606], ["Ga", 0.8339, 0.6652, 0.6065], ["Ga", 0.8305, 0.163, 0.6066], ["N", 0.1669, 0.6695, 0.5921], ["N", 0.3323, 0.0025, 0.5912], ["N", 0.1641, 0.1645, 0.5923], ["N", 0.3342, 0.4953, 0.5903], ["N", 0.4982, 0.8335, 0.5902], ["N", 0.5025, 0.3318, 0.593], ["N", 0.6651, 0.6645, 0.5934], ["N", 0.8287, 0.997, 0.592], ["N", 0.6637, 0.1631, 0.5926], ["N", 0.8374, 0.5021, 0.592], ["N", 0.9961, 0.8323, 0.5917], ["N", 0.9982, 0.3312, 0.5924], ["Ga", 0.1656, 0.6669, 0.5496], ["Ga", 0.3332, 0.0008, 0.5495], ["Ga", 0.1668, 0.1666, 0.55], ["Ga", 0.3337, 0.4984, 0.5489], ["Ga", 0.5004, 0.8341, 0.5487], ["Ga", 0.5004, 0.3329, 0.5505], ["Ga", 0.6664, 0.6659, 0.5504], ["Ga", 0.833, 0.0001, 0.5497], ["Ga", 0.6665, 0.1664, 0.5501], ["Ga", 0.8342, 0.5005, 0.5501], ["Ga", 0.9991, 0.8329, 0.5497], ["Ga", 0.9998, 0.3331, 0.5502], ["N", 0.0, 0.5, 0.536], ["N", 0.1667, 0.8333, 0.536], ["N", 0.0, 0.0, 0.536], ["N", 0.1667, 0.3333, 0.536], ["N", 0.3333, 0.6667, 0.536], ["N", 0.3333, 0.1667, 0.536], ["N", 0.5, 0.5, 0.536], ["N", 0.6667, 0.8333, 0.536], ["N", 0.5, 0.0, 0.536], ["N", 0.6667, 0.3333, 0.536], ["N", 0.8333, 0.6667, 0.536], ["N", 0.8333, 0.1667, 0.536], ["Ga", 0.0, 0.5, 0.4938], ["Ga", 0.1667, 0.8333, 0.4938], ["Ga", 0.0, 0.0, 0.4938], ["Ga", 0.1667, 0.3333, 0.4938], ["Ga", 0.3333, 0.6667, 0.4938], ["Ga", 0.3333, 0.1667, 0.4938], ["Ga", 0.5, 0.5, 0.4938], ["Ga", 0.6667, 0.8333, 0.4938], ["Ga", 0.5, 0.0, 0.4938], ["Ga", 0.6667, 0.3333, 0.4938], ["Ga", 0.8333, 0.6667, 0.4938], ["Ga", 0.8333, 0.1667, 0.4938], ["N", 0.1667, 0.6667, 0.4799], ["N", 0.3333, 1.0, 0.4799], ["N", 0.1667, 0.1667, 0.4799], ["N", 0.3333, 0.5, 0.4799], ["N", 0.5, 0.8333, 0.4799], ["N", 0.5, 0.3333, 0.4799], ["N", 0.6667, 0.6667, 0.4799], ["N", 0.8333, 1.0, 0.4799], ["N", 0.6667, 0.1667, 0.4799], ["N", 0.8333, 0.5, 0.4799], ["N", 0.0, 0.8333, 0.4799], ["N", 1.0, 0.3333, 0.4799], ["Ga", 0.1667, 0.6667, 0.4377], ["Ga", 0.3333, 1.0, 0.4377], ["Ga", 0.1667, 0.1667, 0.4377], ["Ga", 0.3333, 0.5, 0.4377], ["Ga", 0.5, 0.8333, 0.4377], ["Ga", 0.5, 0.3333, 0.4377], ["Ga", 0.6667, 0.6667, 0.4377], ["Ga", 0.8333, 1.0, 0.4377], ["Ga", 0.6667, 0.1667, 0.4377], ["Ga", 0.8333, 0.5, 0.4377], ["Ga", 0.0, 0.8333, 0.4377], ["Ga", 1.0, 0.3333, 0.4377], ["N", 0.0, 0.5, 0.4238], ["N", 0.1667, 0.8333, 0.4238], ["N", 0.0, 0.0, 0.4238], ["N", 0.1667, 0.3333, 0.4238], ["N", 0.3333, 0.6667, 0.4238], ["N", 0.3333, 0.1667, 0.4238], ["N", 0.5, 0.5, 0.4238], ["N", 0.6667, 0.8333, 0.4238], ["N", 0.5, 0.0, 0.4238], ["N", 0.6667, 0.3333, 0.4238], ["N", 0.8333, 0.6667, 0.4238], ["N", 0.8333, 0.1667, 0.4238], ["Ga", 0.0, 0.5, 0.3816], ["Ga", 0.1667, 0.8333, 0.3816], ["Ga", 0.0, 0.0, 0.3816], ["Ga", 0.1667, 0.3333, 0.3816], ["Ga", 0.3333, 0.6667, 0.3816], ["Ga", 0.3333, 0.1667, 0.3816], ["Ga", 0.5, 0.5, 0.3816], ["Ga", 0.6667, 0.8333, 0.3816], ["Ga", 0.5, 0.0, 0.3816], ["Ga", 0.6667, 0.3333, 0.3816], ["Ga", 0.8333, 0.6667, 0.3816], ["Ga", 0.8333, 0.1667, 0.3816], ["N", 0.1667, 0.6667, 0.3678], ["N", 0.3333, 1.0, 0.3678], ["N", 0.1667, 0.1667, 0.3678], ["N", 0.3333, 0.5, 0.3678], ["N", 0.5, 0.8333, 0.3678], ["N", 0.5, 0.3333, 0.3678], ["N", 0.6667, 0.6667, 0.3678], ["N", 0.8333, 1.0, 0.3678], ["N", 0.6667, 0.1667, 0.3678], ["N", 0.8333, 0.5, 0.3678], ["N", 0.0, 0.8333, 0.3678], ["N", 1.0, 0.3333, 0.3678], ["H", 0.3333, 1.0, 0.3457], ["H", 0.1667, 0.1667, 0.3457], ["H", 0.3333, 0.5, 0.3457], ["H", 0.5, 0.8333, 0.3457], ["H", 0.6667, 0.6667, 0.3457], ["H", 0.6667, 0.1667, 0.3457], ["H", 0.8333, 0.5, 0.3457], ["H", 0.0, 0.8333, 0.3457], ["H", 1.0, 0.3333, 0.3457], ["Ga", 0.0033, 0.5004, 0.0004], ["Ga", 0.1651, 0.8313, 0.9991], ["Ga", 0.0024, 0.0022, 0.0024], ["Ga", 0.1664, 0.3334, 0.0008], ["Ga", 0.3373, 0.6711, 0.9989], ["Ga", 0.3352, 0.17, 0.0007], ["Ga", 0.5064, 0.5003, 0.0008], ["Ga", 0.6669, 0.8335, 0.0013], ["Ga", 0.5043, 0.0008, 0.999], ["Ga", 0.6652, 0.3316, 0.0007], ["Ga", 0.8362, 0.6726, 0.004], ["Ga", 0.8343, 0.17, 0.0002], ["N", 0.1698, 0.6686, 0.0134], ["N", 0.3348, 0.9999, 0.0117], ["N", 0.1695, 0.1689, 0.0149], ["N", 0.3367, 0.5023, 0.0123], ["N", 0.5017, 0.8354, 0.0144], ["N", 0.5007, 0.3324, 0.0153], ["N", 0.6666, 0.6689, 0.0159], ["N", 0.8339, 0.0018, 0.0135], ["N", 0.6668, 0.1664, 0.0145], ["N", 0.8343, 0.5009, 0.013], ["N", 0.006, 0.8378, 0.0158], ["N", 0.0009, 0.3337, 0.0149], ["Ga", 0.1675, 0.6672, 0.0557], ["Ga", 0.3337, 0.9998, 0.0551], ["Ga", 0.1676, 0.1674, 0.0565], ["Ga", 0.334, 0.5007, 0.0553], ["Ga", 0.5, 0.8337, 0.0561], ["Ga", 0.5001, 0.3332, 0.0566], ["Ga", 0.666, 0.6669, 0.0571], ["Ga", 0.8331, 0.0004, 0.056], ["Ga", 0.6664, 0.1661, 0.0561], ["Ga", 0.8334, 0.4993, 0.0559], ["Ga", 0.0018, 0.8344, 0.0571], ["Ga", 0.0, 0.3331, 0.0564], ["N", 0.0, 0.5, 0.0699], ["N", 0.1667, 0.8333, 0.0699], ["N", 0.0, 0.0, 0.0699], ["N", 0.1667, 0.3333, 0.0699], ["N", 0.3333, 0.6667, 0.0699], ["N", 0.3333, 0.1667, 0.0699], ["N", 0.5, 0.5, 0.0699], ["N", 0.6667, 0.8333, 0.0699], ["N", 0.5, 0.0, 0.0699], ["N", 0.6667, 0.3333, 0.0699], ["N", 0.8333, 0.6667, 0.0699], ["N", 0.8333, 0.1667, 0.0699], ["Ga", 0.0, 0.5, 0.1122], ["Ga", 0.1667, 0.8333, 0.1122], ["Ga", 0.0, 0.0, 0.1122], ["Ga", 0.1667, 0.3333, 0.1122], ["Ga", 0.3333, 0.6667, 0.1122], ["Ga", 0.3333, 0.1667, 0.1122], ["Ga", 0.5, 0.5, 0.1122], ["Ga", 0.6667, 0.8333, 0.1122], ["Ga", 0.5, 0.0, 0.1122], ["Ga", 0.6667, 0.3333, 0.1122], ["Ga", 0.8333, 0.6667, 0.1122], ["Ga", 0.8333, 0.1667, 0.1122], ["N", 0.1667, 0.6667, 0.126], ["N", 0.3333, 1.0, 0.126], ["N", 0.1667, 0.1667, 0.126], ["N", 0.3333, 0.5, 0.126], ["N", 0.5, 0.8333, 0.126], ["N", 0.5, 0.3333, 0.126], ["N", 0.6667, 0.6667, 0.126], ["N", 0.8333, 1.0, 0.126], ["N", 0.6667, 0.1667, 0.126], ["N", 0.8333, 0.5, 0.126], ["N", 0.0, 0.8333, 0.126], ["N", 1.0, 0.3333, 0.126], ["Ga", 0.1667, 0.6667, 0.1683], ["Ga", 0.3333, 1.0, 0.1683], ["Ga", 0.1667, 0.1667, 0.1683], ["Ga", 0.3333, 0.5, 0.1683], ["Ga", 0.5, 0.8333, 0.1683], ["Ga", 0.5, 0.3333, 0.1683], ["Ga", 0.6667, 0.6667, 0.1683], ["Ga", 0.8333, 1.0, 0.1683], ["Ga", 0.6667, 0.1667, 0.1683], ["Ga", 0.8333, 0.5, 0.1683], ["Ga", 0.0, 0.8333, 0.1683], ["Ga", 1.0, 0.3333, 0.1683], ["N", 0.0, 0.5, 0.1821], ["N", 0.1667, 0.8333, 0.1821], ["N", 0.0, 0.0, 0.1821], ["N", 0.1667, 0.3333, 0.1821], ["N", 0.3333, 0.6667, 0.1821], ["N", 0.3333, 0.1667, 0.1821], ["N", 0.5, 0.5, 0.1821], ["N", 0.6667, 0.8333, 0.1821], ["N", 0.5, 0.0, 0.1821], ["N", 0.6667, 0.3333, 0.1821], ["N", 0.8333, 0.6667, 0.1821], ["N", 0.8333, 0.1667, 0.1821], ["Ga", 0.0, 0.5, 0.2244], ["Ga", 0.1667, 0.8333, 0.2244], ["Ga", 0.0, 0.0, 0.2244], ["Ga", 0.1667, 0.3333, 0.2244], ["Ga", 0.3333, 0.6667, 0.2244], ["Ga", 0.3333, 0.1667, 0.2244], ["Ga", 0.5, 0.5, 0.2244], ["Ga", 0.6667, 0.8333, 0.2244], ["Ga", 0.5, 0.0, 0.2244], ["Ga", 0.6667, 0.3333, 0.2244], ["Ga", 0.8333, 0.6667, 0.2244], ["Ga", 0.8333, 0.1667, 0.2244], ["N", 0.1667, 0.6667, 0.2382], ["N", 0.3333, 1.0, 0.2382], ["N", 0.1667, 0.1667, 0.2382], ["N", 0.3333, 0.5, 0.2382], ["N", 0.5, 0.8333, 0.2382], ["N", 0.5, 0.3333, 0.2382], ["N", 0.6667, 0.6667, 0.2382], ["N", 0.8333, 1.0, 0.2382], ["N", 0.6667, 0.1667, 0.2382], ["N", 0.8333, 0.5, 0.2382], ["N", 0.0, 0.8333, 0.2382], ["N", 1.0, 0.3333, 0.2382], ["H", 0.3333, 1.0, 0.2602], ["H", 0.1667, 0.1667, 0.2602], ["H", 0.3333, 0.5, 0.2602], ["H", 0.5, 0.8333, 0.2602], ["H", 0.6667, 0.6667, 0.2602], ["H", 0.6667, 0.1667, 0.2602], ["H", 0.8333, 0.5, 0.2602], ["H", 0.0, 0.8333, 0.2602], ["H", 1.0, 0.3333, 0.2602], ["O", 0.8513, 0.3032, 0.9139], ["Ta", 0.0967, 0.0237, 0.8443], ["Ta", 0.4629, 0.8208, 0.6651], ["O", 0.1491, 0.0254, 0.9179], ["Ta", 0.424, 0.4379, 0.7698], ["O", 0.6306, 0.784, 0.8621], ["O", 0.0273, 0.0188, 0.9624], ["O", 0.4259, 0.6008, 0.7848], ["O", 0.0358, 0.3718, 0.6924], ["O", 0.1063, 0.4034, 0.8562], ["O", 0.9683, 0.8224, 0.8153], ["O", 0.7468, 0.2845, 0.7001], ["O", 0.6399, 0.0071, 0.9128], ["O", 0.6291, 0.2906, 0.9616], ["N", 0.3088, 0.1649, 0.6477], ["O", 0.4921, 0.3194, 0.6975], ["Ta", 0.499, 0.3341, 0.9358], ["N", 0.2674, 0.3355, 0.7472], ["Ta", 0.0215, 0.8723, 0.938], ["O", 0.4417, 0.9473, 0.644], ["O", 0.829, 0.1932, 0.961], ["O", 0.2042, 0.3634, 0.6448], ["O", 0.3442, 0.6809, 0.8367], ["Ta", 0.6823, 0.1731, 0.9325], ["Ta", 0.3628, 0.3313, 0.6713], ["O", 0.1772, 0.1659, 0.6932], ["O", 0.0901, 0.8657, 0.863], ["Ta", 0.0576, 0.7305, 0.8336], ["Ta", 0.591, 0.6027, 0.8755], ["O", 0.847, 0.7325, 0.9666], ["O", 0.3785, 0.5233, 0.8765], ["Ta", 0.3114, 0.6851, 0.7947], ["O", 0.1564, 0.879, 0.643], ["O", 0.9139, 0.9818, 0.8561], ["O", 0.0368, 0.1102, 0.7458], ["O", 0.835, 0.1625, 0.8546], ["Ta", 0.6168, 0.2994, 0.7234], ["O", 0.1415, 0.3057, 0.9615], ["Ta", 0.0257, 0.3624, 0.9348], ["O", 0.6095, 0.9409, 0.6917], ["Ta", 0.714, 0.4786, 0.8355], ["N", 0.562, 0.5004, 0.962], ["O", 0.3101, 0.0618, 0.8384], ["O", 0.127, 0.8157, 0.9596], ["Ta", 0.7968, 0.585, 0.7524], ["O", 0.8541, 0.7653, 0.9154], ["Ta", 0.484, 0.0931, 0.8277], ["O", 0.7463, 0.8889, 0.8083], ["Ta", 0.5035, 0.8298, 0.933], ["O", 0.9773, 0.9968, 0.6467], ["O", 0.7207, 0.5852, 0.8007], ["Ta", 0.918, 0.3463, 0.8448], ["O", 0.973, 0.6062, 0.7624], ["O", 0.7979, 0.3971, 0.8629], ["O", 0.0044, 0.3387, 0.7453], ["O", 0.5687, 0.7091, 0.914], ["Al", 0.382, 0.9827, 0.7586], ["O", 0.045, 0.858, 0.6943], ["N", 0.1633, 0.4841, 0.9079], ["O", 0.1424, 0.5291, 0.7874], ["Ta", 0.6862, 0.6709, 0.9406], ["Ta", 0.734, 0.9573, 0.8439], ["O", 0.37, 0.7136, 0.96], ["Ta", 0.2632, 0.6307, 0.8749], ["O", 0.6088, 0.2854, 0.8241], ["O", 0.3684, 0.2931, 0.7948], ["O", 0.2129, 0.7849, 0.8118], ["O", 0.5815, 0.4462, 0.7497], ["Ta", 0.1357, 0.0075, 0.6653], ["O", 0.82, 0.7614, 0.7594], ["O", 0.0619, 0.2139, 0.9138], ["O", 0.3353, 0.2042, 0.9608], ["Ta", 0.0992, 0.2603, 0.7189], ["O", 0.329, 0.3155, 0.9158], ["O", 0.1873, 0.2005, 0.8626], ["O", 0.893, 0.304, 0.8046], ["O", 0.5343, 0.997, 0.9591], ["O", 0.7716, 0.8154, 0.6887], ["Al", 0.1711, 0.1761, 0.9401], ["O", 0.922, 0.5412, 0.8215], ["O", 0.614, 0.5077, 0.9095], ["O", 0.0247, 0.4873, 0.9617], ["Ta", 0.8598, 0.3262, 0.6656], ["O", 0.7578, 0.3709, 0.7574], ["Ta", 0.7864, 0.9919, 0.6748], ["O", 0.9103, 0.1076, 0.7014], ["O", 0.4885, 0.47, 0.6466], ["O", 0.6518, 0.8121, 0.9606], ["O", 0.771, 0.6374, 0.8609], ["O", 0.1078, 0.6459, 0.8663], ["Ta", 0.8619, 0.7144, 0.6849], ["O", 0.5555, 0.2246, 0.9131], ["O", 0.7286, 0.3467, 0.6441], ["O", 0.5755, 0.9961, 0.8425], ["Ta", 0.1948, 0.5092, 0.6679], ["O", 0.0927, 0.0866, 0.807], ["N", 0.7925, 0.5635, 0.7117], ["Ta", 0.19, 0.141, 0.7707], ["O", 0.4797, 0.0479, 0.7907], ["O", 0.3743, 0.7774, 0.9008], ["Al", 0.8129, 0.78, 0.7968], ["O", 0.3046, 0.6954, 0.6883], ["O", 0.8431, 0.6629, 0.6466], ["Ta", 0.9504, 0.4229, 0.7715], ["O", 0.6342, 0.8434, 0.6444], ["N", 0.0299, 0.4927, 0.6476], ["O", 0.3549, 0.6487, 0.6405], ["N", 0.8275, 0.1542, 0.6481], ["O", 0.5336, 0.4521, 0.8493], ["N", 0.2406, 0.0183, 0.7588], ["Ta", 0.2094, 0.3434, 0.8876], ["O", 0.509, 0.1195, 0.7349], ["O", 0.2834, 0.4292, 0.6952], ["O", 0.3604, 0.8114, 0.7642]]}, "structure_after_r2scan": {"lattice_angstrom": [[9.567, 5.524, 0.0], [-9.567, 5.524, 0.0], [0.0, 0.0, 46.305]], "sites_fractional": [["Ga", 0.0027, 0.5022, 0.6071], ["Ga", 0.1663, 0.8384, 0.6049], ["Ga", 0.9948, 0.9987, 0.6048], ["Ga", 0.1672, 0.3341, 0.6054], ["Ga", 0.334, 0.6635, 0.6012], ["Ga", 0.333, 0.1668, 0.6071], ["Ga", 0.4982, 0.4974, 0.6066], ["Ga", 0.6603, 0.8314, 0.605], ["Ga", 0.4937, 0.9974, 0.6043], ["Ga", 0.6718, 0.3351, 0.606], ["Ga", 0.8338, 0.6657, 0.6065], ["Ga", 0.8305, 0.1637, 0.6067], ["N", 0.1671, 0.6704, 0.5921], ["N", 0.3322, 0.0033, 0.5911], ["N", 0.1638, 0.1653, 0.5922], ["N", 0.3346, 0.4964, 0.5902], ["N", 0.4983, 0.8341, 0.5901], ["N", 0.5026, 0.3324, 0.5929], ["N", 0.6652, 0.6655, 0.5933], ["N", 0.8288, 0.9973, 0.592], ["N", 0.6636, 0.1634, 0.5924], ["N", 0.8371, 0.5027, 0.5919], ["N", 0.9958, 0.8329, 0.5916], ["N", 0.9983, 0.3318, 0.5923], ["Ga", 0.1656, 0.667, 0.5498], ["Ga", 0.3332, 0.001, 0.5495], ["Ga", 0.1666, 0.1668, 0.5501], ["Ga", 0.3337, 0.4985, 0.549], ["Ga", 0.5004, 0.8342, 0.5488], ["Ga", 0.5004, 0.3329, 0.5505], ["Ga", 0.6665, 0.6661, 0.5505], ["Ga", 0.833, 0.0002, 0.5498], ["Ga", 0.6665, 0.1664, 0.5502], ["Ga", 0.8343, 0.5006, 0.5501], ["Ga", 0.999, 0.8331, 0.5498], ["Ga", 0.9999, 0.3332, 0.5503], ["N", 0.0, 0.5, 0.536], ["N", 0.1667, 0.8333, 0.536], ["N", 0.0, 0.0, 0.536], ["N", 0.1667, 0.3333, 0.536], ["N", 0.3333, 0.6667, 0.536], ["N", 0.3333, 0.1667, 0.536], ["N", 0.5, 0.5, 0.536], ["N", 0.6667, 0.8333, 0.536], ["N", 0.5, 0.0, 0.536], ["N", 0.6667, 0.3333, 0.536], ["N", 0.8333, 0.6667, 0.536], ["N", 0.8333, 0.1667, 0.536], ["Ga", 0.0, 0.5, 0.4938], ["Ga", 0.1667, 0.8333, 0.4938], ["Ga", 0.0, 0.0, 0.4938], ["Ga", 0.1667, 0.3333, 0.4938], ["Ga", 0.3333, 0.6667, 0.4938], ["Ga", 0.3333, 0.1667, 0.4938], ["Ga", 0.5, 0.5, 0.4938], ["Ga", 0.6667, 0.8333, 0.4938], ["Ga", 0.5, 0.0, 0.4938], ["Ga", 0.6667, 0.3333, 0.4938], ["Ga", 0.8333, 0.6667, 0.4938], ["Ga", 0.8333, 0.1667, 0.4938], ["N", 0.1667, 0.6667, 0.4799], ["N", 0.3333, 1.0, 0.4799], ["N", 0.1667, 0.1667, 0.4799], ["N", 0.3333, 0.5, 0.4799], ["N", 0.5, 0.8333, 0.4799], ["N", 0.5, 0.3333, 0.4799], ["N", 0.6667, 0.6667, 0.4799], ["N", 0.8333, 1.0, 0.4799], ["N", 0.6667, 0.1667, 0.4799], ["N", 0.8333, 0.5, 0.4799], ["N", 0.0, 0.8333, 0.4799], ["N", 1.0, 0.3333, 0.4799], ["Ga", 0.1667, 0.6667, 0.4377], ["Ga", 0.3333, 1.0, 0.4377], ["Ga", 0.1667, 0.1667, 0.4377], ["Ga", 0.3333, 0.5, 0.4377], ["Ga", 0.5, 0.8333, 0.4377], ["Ga", 0.5, 0.3333, 0.4377], ["Ga", 0.6667, 0.6667, 0.4377], ["Ga", 0.8333, 1.0, 0.4377], ["Ga", 0.6667, 0.1667, 0.4377], ["Ga", 0.8333, 0.5, 0.4377], ["Ga", 0.0, 0.8333, 0.4377], ["Ga", 1.0, 0.3333, 0.4377], ["N", 0.0, 0.5, 0.4238], ["N", 0.1667, 0.8333, 0.4238], ["N", 0.0, 0.0, 0.4238], ["N", 0.1667, 0.3333, 0.4238], ["N", 0.3333, 0.6667, 0.4238], ["N", 0.3333, 0.1667, 0.4238], ["N", 0.5, 0.5, 0.4238], ["N", 0.6667, 0.8333, 0.4238], ["N", 0.5, 0.0, 0.4238], ["N", 0.6667, 0.3333, 0.4238], ["N", 0.8333, 0.6667, 0.4238], ["N", 0.8333, 0.1667, 0.4238], ["Ga", 0.0, 0.5, 0.3816], ["Ga", 0.1667, 0.8333, 0.3816], ["Ga", 0.0, 0.0, 0.3816], ["Ga", 0.1667, 0.3333, 0.3816], ["Ga", 0.3333, 0.6667, 0.3816], ["Ga", 0.3333, 0.1667, 0.3816], ["Ga", 0.5, 0.5, 0.3816], ["Ga", 0.6667, 0.8333, 0.3816], ["Ga", 0.5, 0.0, 0.3816], ["Ga", 0.6667, 0.3333, 0.3816], ["Ga", 0.8333, 0.6667, 0.3816], ["Ga", 0.8333, 0.1667, 0.3816], ["N", 0.1667, 0.6667, 0.3678], ["N", 0.3333, 1.0, 0.3678], ["N", 0.1667, 0.1667, 0.3678], ["N", 0.3333, 0.5, 0.3678], ["N", 0.5, 0.8333, 0.3678], ["N", 0.5, 0.3333, 0.3678], ["N", 0.6667, 0.6667, 0.3678], ["N", 0.8333, 1.0, 0.3678], ["N", 0.6667, 0.1667, 0.3678], ["N", 0.8333, 0.5, 0.3678], ["N", 0.0, 0.8333, 0.3678], ["N", 1.0, 0.3333, 0.3678], ["H", 0.3333, 1.0, 0.3457], ["H", 0.1667, 0.1667, 0.3457], ["H", 0.3333, 0.5, 0.3457], ["H", 0.5, 0.8333, 0.3457], ["H", 0.6667, 0.6667, 0.3457], ["H", 0.6667, 0.1667, 0.3457], ["H", 0.8333, 0.5, 0.3457], ["H", 0.0, 0.8333, 0.3457], ["H", 1.0, 0.3333, 0.3457], ["Ga", 0.0027, 0.4997, 0.0003], ["Ga", 0.1645, 0.8305, 0.9989], ["Ga", 0.0017, 0.0013, 0.0022], ["Ga", 0.1655, 0.3323, 0.0006], ["Ga", 0.3366, 0.6702, 0.9989], ["Ga", 0.3345, 0.1691, 0.0006], ["Ga", 0.506, 0.4994, 0.0005], ["Ga", 0.6664, 0.8326, 0.001], ["Ga", 0.5037, 0.9997, 0.9988], ["Ga", 0.664, 0.3304, 0.0004], ["Ga", 0.8358, 0.6718, 0.0039], ["Ga", 0.8335, 0.1693, 0.0], ["N", 0.1692, 0.6677, 0.0133], ["N", 0.3344, 0.9992, 0.0117], ["N", 0.1688, 0.168, 0.0148], ["N", 0.3361, 0.5015, 0.0122], ["N", 0.5016, 0.8348, 0.0142], ["N", 0.5001, 0.3315, 0.0152], ["N", 0.6664, 0.6684, 0.0158], ["N", 0.8333, 0.0011, 0.0133], ["N", 0.6662, 0.1657, 0.0143], ["N", 0.8336, 0.4998, 0.0129], ["N", 0.0055, 0.8373, 0.0157], ["N", 0.0002, 0.3329, 0.0148], ["Ga", 0.1674, 0.6671, 0.0556], ["Ga", 0.3337, 0.9997, 0.0551], ["Ga", 0.1674, 0.1673, 0.0565], ["Ga", 0.3338, 0.5006, 0.0553], ["Ga", 0.5001, 0.8337, 0.056], ["Ga", 0.5, 0.3331, 0.0565], ["Ga", 0.6659, 0.6669, 0.057], ["Ga", 0.833, 0.0003, 0.0559], ["Ga", 0.6663, 0.1661, 0.056], ["Ga", 0.8332, 0.4991, 0.0559], ["Ga", 0.0017, 0.8345, 0.057], ["Ga", 0.9999, 0.333, 0.0563], ["N", 0.0, 0.5, 0.0699], ["N", 0.1667, 0.8333, 0.0699], ["N", 0.0, 0.0, 0.0699], ["N", 0.1667, 0.3333, 0.0699], ["N", 0.3333, 0.6667, 0.0699], ["N", 0.3333, 0.1667, 0.0699], ["N", 0.5, 0.5, 0.0699], ["N", 0.6667, 0.8333, 0.0699], ["N", 0.5, 0.0, 0.0699], ["N", 0.6667, 0.3333, 0.0699], ["N", 0.8333, 0.6667, 0.0699], ["N", 0.8333, 0.1667, 0.0699], ["Ga", 0.0, 0.5, 0.1122], ["Ga", 0.1667, 0.8333, 0.1122], ["Ga", 0.0, 0.0, 0.1122], ["Ga", 0.1667, 0.3333, 0.1122], ["Ga", 0.3333, 0.6667, 0.1122], ["Ga", 0.3333, 0.1667, 0.1122], ["Ga", 0.5, 0.5, 0.1122], ["Ga", 0.6667, 0.8333, 0.1122], ["Ga", 0.5, 0.0, 0.1122], ["Ga", 0.6667, 0.3333, 0.1122], ["Ga", 0.8333, 0.6667, 0.1122], ["Ga", 0.8333, 0.1667, 0.1122], ["N", 0.1667, 0.6667, 0.126], ["N", 0.3333, 1.0, 0.126], ["N", 0.1667, 0.1667, 0.126], ["N", 0.3333, 0.5, 0.126], ["N", 0.5, 0.8333, 0.126], ["N", 0.5, 0.3333, 0.126], ["N", 0.6667, 0.6667, 0.126], ["N", 0.8333, 1.0, 0.126], ["N", 0.6667, 0.1667, 0.126], ["N", 0.8333, 0.5, 0.126], ["N", 0.0, 0.8333, 0.126], ["N", 1.0, 0.3333, 0.126], ["Ga", 0.1667, 0.6667, 0.1683], ["Ga", 0.3333, 1.0, 0.1683], ["Ga", 0.1667, 0.1667, 0.1683], ["Ga", 0.3333, 0.5, 0.1683], ["Ga", 0.5, 0.8333, 0.1683], ["Ga", 0.5, 0.3333, 0.1683], ["Ga", 0.6667, 0.6667, 0.1683], ["Ga", 0.8333, 1.0, 0.1683], ["Ga", 0.6667, 0.1667, 0.1683], ["Ga", 0.8333, 0.5, 0.1683], ["Ga", 0.0, 0.8333, 0.1683], ["Ga", 1.0, 0.3333, 0.1683], ["N", 0.0, 0.5, 0.1821], ["N", 0.1667, 0.8333, 0.1821], ["N", 0.0, 0.0, 0.1821], ["N", 0.1667, 0.3333, 0.1821], ["N", 0.3333, 0.6667, 0.1821], ["N", 0.3333, 0.1667, 0.1821], ["N", 0.5, 0.5, 0.1821], ["N", 0.6667, 0.8333, 0.1821], ["N", 0.5, 0.0, 0.1821], ["N", 0.6667, 0.3333, 0.1821], ["N", 0.8333, 0.6667, 0.1821], ["N", 0.8333, 0.1667, 0.1821], ["Ga", 0.0, 0.5, 0.2244], ["Ga", 0.1667, 0.8333, 0.2244], ["Ga", 0.0, 0.0, 0.2244], ["Ga", 0.1667, 0.3333, 0.2244], ["Ga", 0.3333, 0.6667, 0.2244], ["Ga", 0.3333, 0.1667, 0.2244], ["Ga", 0.5, 0.5, 0.2244], ["Ga", 0.6667, 0.8333, 0.2244], ["Ga", 0.5, 0.0, 0.2244], ["Ga", 0.6667, 0.3333, 0.2244], ["Ga", 0.8333, 0.6667, 0.2244], ["Ga", 0.8333, 0.1667, 0.2244], ["N", 0.1667, 0.6667, 0.2382], ["N", 0.3333, 1.0, 0.2382], ["N", 0.1667, 0.1667, 0.2382], ["N", 0.3333, 0.5, 0.2382], ["N", 0.5, 0.8333, 0.2382], ["N", 0.5, 0.3333, 0.2382], ["N", 0.6667, 0.6667, 0.2382], ["N", 0.8333, 1.0, 0.2382], ["N", 0.6667, 0.1667, 0.2382], ["N", 0.8333, 0.5, 0.2382], ["N", 0.0, 0.8333, 0.2382], ["N", 1.0, 0.3333, 0.2382], ["H", 0.3333, 1.0, 0.2602], ["H", 0.1667, 0.1667, 0.2602], ["H", 0.3333, 0.5, 0.2602], ["H", 0.5, 0.8333, 0.2602], ["H", 0.6667, 0.6667, 0.2602], ["H", 0.6667, 0.1667, 0.2602], ["H", 0.8333, 0.5, 0.2602], ["H", 0.0, 0.8333, 0.2602], ["H", 1.0, 0.3333, 0.2602], ["O", 0.8452, 0.297, 0.9134], ["Ta", 0.0875, 0.0205, 0.8436], ["Ta", 0.4609, 0.8243, 0.6652], ["O", 0.1469, 0.0221, 0.9179], ["Ta", 0.4226, 0.4411, 0.7696], ["O", 0.6198, 0.778, 0.8612], ["O", 0.0251, 0.0159, 0.9621], ["O", 0.4227, 0.6023, 0.7844], ["O", 0.0362, 0.3745, 0.6922], ["O", 0.1036, 0.4017, 0.8557], ["O", 0.9644, 0.8222, 0.8151], ["O", 0.7428, 0.2854, 0.7001], ["O", 0.634, 0.0028, 0.9122], ["O", 0.6266, 0.2889, 0.9613], ["N", 0.3076, 0.1685, 0.6474], ["O", 0.4905, 0.321, 0.6971], ["Ta", 0.495, 0.3313, 0.9356], ["N", 0.267, 0.3401, 0.7464], ["Ta", 0.0196, 0.8689, 0.9379], ["O", 0.4415, 0.9505, 0.6435], ["O", 0.8259, 0.1888, 0.9607], ["O", 0.2051, 0.3679, 0.6446], ["O", 0.3361, 0.6752, 0.8368], ["Ta", 0.6764, 0.1686, 0.9323], ["Ta", 0.3626, 0.336, 0.6712], ["O", 0.174, 0.173, 0.6922], ["O", 0.0845, 0.8655, 0.863], ["Ta", 0.0533, 0.729, 0.834], ["Ta", 0.5842, 0.5996, 0.8754], ["O", 0.8452, 0.7285, 0.9664], ["O", 0.371, 0.5193, 0.8769], ["Ta", 0.3084, 0.6865, 0.795], ["O", 0.1548, 0.8835, 0.6425], ["O", 0.9052, 0.9789, 0.8555], ["O", 0.0366, 0.1131, 0.7452], ["O", 0.8266, 0.1607, 0.8542], ["Ta", 0.6128, 0.2988, 0.7234], ["O", 0.1381, 0.3021, 0.9615], ["Ta", 0.0176, 0.3547, 0.9353], ["O", 0.6071, 0.9438, 0.6917], ["Ta", 0.7099, 0.4781, 0.8356], ["N", 0.5594, 0.4982, 0.9617], ["O", 0.3025, 0.0617, 0.8368], ["O", 0.1264, 0.814, 0.9596], ["Ta", 0.7935, 0.586, 0.7521], ["O", 0.8516, 0.7637, 0.915], ["Ta", 0.4771, 0.0925, 0.8271], ["O", 0.7377, 0.8845, 0.8081], ["Ta", 0.4996, 0.8258, 0.9328], ["O", 0.9772, 0.9983, 0.6466], ["O", 0.7147, 0.5843, 0.8005], ["Ta", 0.914, 0.3449, 0.8451], ["O", 0.9693, 0.6067, 0.7619], ["O", 0.7959, 0.4013, 0.8626], ["O", 0.0011, 0.3404, 0.7455], ["O", 0.5659, 0.7068, 0.9138], ["Al", 0.3782, 0.9849, 0.7586], ["O", 0.0477, 0.8615, 0.6943], ["N", 0.1544, 0.4769, 0.9078], ["O", 0.1399, 0.5324, 0.7869], ["Ta", 0.6851, 0.6697, 0.9404], ["Ta", 0.7248, 0.9532, 0.8436], ["O", 0.3675, 0.709, 0.9599], ["Ta", 0.256, 0.6242, 0.8752], ["O", 0.6039, 0.2845, 0.8242], ["O", 0.3622, 0.2935, 0.7943], ["O", 0.2097, 0.7865, 0.8123], ["O", 0.5782, 0.4459, 0.7492], ["Ta", 0.1358, 0.0115, 0.6655], ["O", 0.8152, 0.7612, 0.7594], ["O", 0.0563, 0.208, 0.9139], ["O", 0.3326, 0.2013, 0.9606], ["Ta", 0.0982, 0.2639, 0.7196], ["O", 0.3245, 0.3115, 0.9157], ["O", 0.1791, 0.1976, 0.8619], ["O", 0.8912, 0.3046, 0.8048], ["O", 0.531, 0.9941, 0.9589], ["O", 0.7723, 0.8177, 0.6884], ["Al", 0.1682, 0.1726, 0.9401], ["O", 0.9168, 0.5415, 0.8205], ["O", 0.61, 0.505, 0.9093], ["O", 0.0181, 0.4819, 0.9616], ["Ta", 0.8584, 0.3253, 0.6659], ["O", 0.7543, 0.3716, 0.7572], ["Ta", 0.7839, 0.9928, 0.6755], ["O", 0.9044, 0.1125, 0.7017], ["O", 0.489, 0.4711, 0.6461], ["O", 0.6507, 0.8104, 0.9603], ["O", 0.765, 0.6374, 0.8607], ["O", 0.1022, 0.6426, 0.866], ["Ta", 0.8652, 0.7189, 0.6845], ["O", 0.5512, 0.2214, 0.9127], ["O", 0.7294, 0.3454, 0.6437], ["O", 0.5673, 0.9919, 0.841], ["Ta", 0.1943, 0.5134, 0.6683], ["O", 0.0829, 0.0864, 0.8065], ["N", 0.7926, 0.568, 0.7113], ["Ta", 0.1881, 0.145, 0.7713], ["O", 0.4785, 0.0548, 0.7898], ["O", 0.3684, 0.7718, 0.901], ["Al", 0.8072, 0.7775, 0.797], ["O", 0.2997, 0.7011, 0.6877], ["O", 0.8434, 0.6642, 0.6463], ["Ta", 0.9465, 0.4241, 0.7719], ["O", 0.6318, 0.8455, 0.6443], ["N", 0.0273, 0.4921, 0.6474], ["O", 0.3542, 0.6513, 0.6406], ["N", 0.8272, 0.1543, 0.6479], ["O", 0.5281, 0.4514, 0.8488], ["N", 0.2389, 0.0239, 0.7588], ["Ta", 0.2018, 0.3372, 0.8877], ["O", 0.5029, 0.1173, 0.7337], ["O", 0.2877, 0.4385, 0.6945], ["O", 0.3558, 0.8138, 0.7646]]}, "definitions": "The barrier for holes is the channel's valence edge less the insulator's, and that for electrons is the insulator's conduction edge less the channel's. By our own rule, the glass's valence edge passes over one filled level for every 20 anions, which in oxides usually puts it 0.2 to 0.7 eV under the highest, and with nitrogen can put it further. Its conduction edge passes over up to as many empty levels that are spread over fewer than ten atoms.", "run_times": ["r²SCAN and HSE06 on the channel's crystal (4 atoms): 11 s on 16 vCPUs (Intel Xeon).", "melt, quench and vibrations of the glass with PET-MAD, 6 runs (102 atoms): 1,990 to 2,367 s each on 4 vCPUs (AMD EPYC).", "r²SCAN relaxation of the glass in the DFT code, 6 runs (102 atoms): 331 to 698 s each on 16 vCPUs (Intel Xeon).", "levels of the glass in the DFT code, once with HSE06 and twice with dielectric-dependent PBE0, 6 runs (102 atoms): 320 to 874 s each on 16 vCPUs (Intel Xeon).", "melt and quench of the insulator on the channel with PET-MAD, 10 runs (282 atoms): 1,051 to 4,393 s each on 16 vCPUs (AMD EPYC, Intel Xeon).", "r²SCAN relaxation of the stack in the DFT code, 10 runs (372 atoms): 509 to 1,894 s each on 16 vCPUs (Intel Xeon)."]}